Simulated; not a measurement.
{"formula": "Mn5NiPd6", "space_group": "Immm", "property": "orbital make-up of the electronic states", "method": {"name": "r²SCAN, with Löwdin's projections of the states", "program": "our DFT code", "known_error": "In our tests on 61 crystals, our DFT code and VASP agreed within 0.05 eV on a centre and 1 point on a share nine times in ten, but another choice of orbitals often changes a share by 10 to 60% of itself, and typically moves a centre by 0.1 eV, or by 0.3 for an early metal's d and 0.7 for a metal's p."}, "notes": ["Our DFT code projects the states on free atoms' orbitals, made orthogonal by Löwdin's method, and our own script averages over energy, so counts and shares are approximate.", "A shell's centre is the mean energy of the middle 80% of its filled states, over all its element's atoms, and its marks are the means around their 10% and 90% points. Its count includes its share of the bonds, so a formally empty shell has one too.", "Energies are from the Fermi level, and states are counted down to −12 eV. A shell may have gaps between its marks, so its centre is a mean and needn't be a level. Weight in a distant band can pull a mark far out, and the centre too.", "Densities of states are of both spins, and are converged to about 5%, except beside narrow peaks and in dips. Those at the Fermi level are averaged over about 0.1 eV, so beside a steep edge they take in its tail.", "The rest of the states lies in shells that aren't named, such as most elements' outer s, or in no orbital, as between the atoms. Most metals' empty p shells aren't projected on, so their neighbours' counts and shares take in part of that weight.", "The remaining notes are on the crystal's structure and ground state.", "r²SCAN can give a metal moments that are too large, or that the real one lacks, and can choose the wrong order.", "r²SCAN's large moments on Mn made several metals' volumes over 5% too large in our tests."], "values": {"filled_shells": {"Mn 3d": {"electrons_per_atom": 5.4, "centre_eV": -3.25, "lower_mark_eV": -4.9, "upper_mark_eV": -1.4}, "Ni 3d": {"electrons_per_atom": 8.8, "centre_eV": -1.4, "lower_mark_eV": -3.4, "upper_mark_eV": -0.3}, "Pd 4d": {"electrons_per_atom": 9.4, "centre_eV": -3.17, "lower_mark_eV": -4.9, "upper_mark_eV": -1.3}}, "states_at_the_fermi_level_per_eV_per_atom": 0.39, "mean_states_per_eV_per_atom_in_ranges_from_the_fermi_level": {"−1.5 to 0 eV": 0.99, "−0.3 to 0 eV": 0.65, "0 to 0.3 eV": 0.3, "0 to 1.5 eV": 0.38}, "shares_at_the_fermi_level_percent": {"Ni 3d": 30, "Mn 3d": 19, "Pd 4d": 18, "the rest": 33}, "states_at_the_fermi_level_per_eV_per_atom_of_its_element": {"Mn 3d": 0.17, "Ni 3d": 1.4, "Pd 4d": 0.14}}, "structure": {"cell": {"a": 3.975, "b": 7.269, "c": 11.972}, "sites": [["Mn", "2a", 0, 0, 0], ["Mn", "4i", 0, 0, 0.3394], ["Mn", "4j", 0.5, 0, 0.1675], ["Ni", "2d", 0.5, 0, 0.5], ["Pd", "4h", 0, 0.2505, 0.5], ["Pd", "8l", 0, 0.2498, 0.1663]], "relaxed_in": "r²SCAN", "starting_structure": "a calculated one from the Alexandria database"}, "ground_state": {"method": "r²SCAN", "program": "our DFT code", "energy_above_hull_meV_per_atom": 31, "magnetic_order": "antiferromagnetic"}, "notes_on_the_results": {"notes": ["Within 1.5 eV of the Fermi level the density of states, per eV and atom and averaged over about 0.1 eV, is highest (1.66) at the upper end of that range. Within 1.5 eV of the Fermi level it is lowest (0.10) at +0.70 eV."]}, "run_times": {"this_property": ["Our DFT code, r²SCAN single point with density of states (24 atoms, 135 k-points, 918-point k-mesh for the density of states, spin-polarised): 3.8 min on 16 vCPUs (Intel Xeon)."]}}